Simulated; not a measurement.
{"film": "amorphous MgAl₂O₄", "gas": "Ar", "method": "Plane-wave PAW DFT in VASP 6.6.1, at Γ, in fixed periodic cells with one neutral molecule or atom of the gas. The learned potential PET-MAD-S 1.6, with D3, proposed the sites and paths, and chose the optimiser's steps. Any structure here was then relaxed on r²SCAN+rVV10's own forces, with a cutoff of 400 eV and VASP's standard PAW datasets for most non-metals. Those settings also gave the vibrations, and leave multiple bonds such as N₂'s about 1% too long. Energies are single points at those structures, with more accurate datasets and a cutoff of 600 eV, in r²SCAN+rVV10, rev-vdW-DF2, PBE0-D3(BJ) and r²SCAN. The last lacks long-range dispersion, and any of them may prefer another site or path than the first's. Spin is assumed to be absent. Energies have no zero-point or thermal term, unless they say so.", "cells": "The film is modelled by 6 periodic cells, with no surface, which were chosen from 8 for a low energy and a wide gap. First the learned potential PET-MAD-S 1.6 quenched them from the melt at a median of about 60 K/ps, with springs to keep hot anions from pairing. r²SCAN, in an earlier build of our DFT code, then aged each by keeping whichever of over 100 local disturbances lowered it, and r²SCAN+rVV10 relaxed it to zero stress. This case tried 5 of them, with their atoms relaxed again in VASP.", "check_against_measurements": "This case has no verdict of its own. r²SCAN+rVV10's medians, with zero-point energy, were compared with measurements by marks that were set beforehand. Plain, melt-quenched amorphous SiO₂ passes, against silica glass. For He, Ne, H₂, O₂, Ar and N₂ the barriers to diffusion are off by 0.11 eV (14%) on average, and the permeabilities, at 200 to 1,000 °C, by a factor of 5. With Kr too, the permeabilities' activation energies are off by 0.16 eV (19%). Ar's barriers are too high, and O₂'s and N₂'s too low. SiO₂ of ordinary density that was built by bond switching is too open: its permeabilities are about 30 times too high, and their activation energies just miss their mark of 25%. A looser set of four barriers to diffusion, whose real films may differ from these cells, is off by 44%, and misses its mark of 35%. He's in amorphous ZrSiO₄ is within 1%, and water's is too low by under 10% in SiO₂ and by about a quarter in porous SiCOH, but H₂'s in hydrogenated carbon is six times too high. Against membranes that probably have pores or defects, with no mark, the activation energies of He and H₂ in SiC:H are six to eight times too high, and in the most methylated SiCOH, He's is about 20% too high and CO₂'s a third of the measured one. So a deposited film may pass a gas far more easily than these cells do.", "known_errors": "These are of the barrier to permeation in r²SCAN+rVV10, with percentages of the values' mean size. A case's cells scatter by 0.42 eV (37%) on average, as a standard deviation, so a median of five is itself rough. In cells of 22 films, nearly all of light elements, eight k-points or single points in a second code (our DFT code) each moved it by under 0.01 eV (under 1%) on average. Relaxing at the final settings moved it by 0.02 eV (1%), mostly through one cell that fell by a fifth. In the learned potential, eight copies of the cell with one molecule lowered it by 0.04 eV (3%) on average, and by up to 0.12 eV, in the 20 that converged. A harder search from another seed gave the same value, to 0.03 eV, in 24 of 28 cells, a lower one in two, a higher one in one, and no path in one. ", "film_alone": {"atoms_in_a_cell": {"Al": 30, "Mg": 15, "O": 60}, "density_g_per_cm3": 3.1, "median_gap_at_Γ_eV": {"r²SCAN+rVV10": 3.99, "rev-vdW-DF2": 3.42, "PBE0-D3(BJ)": 5.84, "r²SCAN": 4.06}}, "definitions": "A cell's path is the lowest that was found on which the gas can go on without end, in any one direction, through the periodic film. A window is a narrow place between two voids, and a top is a maximum of the energy along a path. The barrier to permeation is the highest top's energy minus the free gas's, and is negative where the whole path lies below that. The barrier to diffusion is that top's energy minus the cell's lowest site's, for a gas that has come to equilibrium among the sites. The gas has to stay whole, with no new covalent bond, though it may bind to a metal's ion, and H₂O, NH₃, HF and H₂ to any cation. Nothing here includes pinholes, cracks, grain boundaries, pores wider than a cell or transport after a reaction, any of which can carry far more in a real film. The potential searched the windows, dropping any hop in which the gas reacts, and it alone shows that a path joins up. DFT converged those of its tops that could be the highest, and their rivals, and then relaxed to both sides of the highest. A ring is a loop of the film's bonds at that top. The gas is followed in straight lines from the top to the minima on both sides, and may cross the smallest ring well before or after the top, which counts only if that ring is still whole. A larger ring is also named if one was found around the gas at the top. A top's lowest vibration is taken for the one along the path, and is left out. The gas's vibrations are harmonic, with the film held. One whose force constant is negative or under 0.05 eV/Å² is listed as soft, and is raised to that wherever it's used. The film's strain energy is that of its atoms as they stand, with the gas taken away, minus the relaxed film's. Two of the film's atoms count as bonded up to 0.33 Å beyond their covalent radii's sum, but not a metal to a metal, Si or Ge, nor two cations that only share an edge. A bond is listed as broken or made only if their distance also changes by more than 0.5 Å.", "cells_with_a_value": 5, "doubts": ["Some of these results are doubtful; see the notes after them."], "median_barrier_to_permeation_eV": {"r²SCAN+rVV10": 4.39, "rev-vdW-DF2": 4.44, "PBE0-D3(BJ)": 4.42, "r²SCAN": 4.72}, "methods_with_dispersion_agree_on_that": {"on_the_sign": true, "spread_eV": 0.05, "as_a_percent_of_r²SCAN+rVV10's": 1}, "median_barrier_to_diffusion_eV": {"r²SCAN+rVV10": 3.4, "rev-vdW-DF2": 3.29, "PBE0-D3(BJ)": 3.36, "r²SCAN": 3.4}, "r²SCAN+rVV10's_medians_with_the_gas's_zero-point_energy_eV": {"permeation": 4.42, "diffusion": 3.41}, "rough_permeability": {"about": "By transition-state theory at each cell's highest top alone: (kT/h) × (q_top/q_gas) × exp(−E/kT) × L²/(3V) ÷ RT. E is the barrier to permeation with no zero-point energy, L the path's repeat and V the cell's volume. q_top is the partition function of the gas's vibrations there, less the lowest, and q_gas the free ideal gas's in a unit volume, both from the bottoms of their wells. Every method takes r²SCAN+rVV10's vibrations. For a dilute gas, the flux through a film is this times the difference in pressure, divided by the thickness. It leaves out other paths and tops, tunnelling, the film's own motion and any change in the film on heating. It's therefore uncertain by a power of ten at best, and by many where the barrier is high, the film is cold or the cells differ.", "median_log10_of_mol_per_m_s_Pa": {"25 °C": {"r²SCAN+rVV10": -88.7, "rev-vdW-DF2": -89.5, "PBE0-D3(BJ)": -89.2, "r²SCAN": -94.3}, "200 °C": {"r²SCAN+rVV10": -61.1, "rev-vdW-DF2": -61.6, "PBE0-D3(BJ)": -61.4, "r²SCAN": -64.6}, "400 °C": {"r²SCAN+rVV10": -47.1, "rev-vdW-DF2": -47.5, "PBE0-D3(BJ)": -47.3, "r²SCAN": -49.6}}, "r²SCAN+rVV10's_in_each_cell": {"25 °C": [-105.5, -88.7, -97.4, -84.6, -84.3], "200 °C": [-71.8, -61.1, -66.8, -58.6, -58.5], "400 °C": [-54.7, -47.1, -51.2, -45.4, -45.4]}}, "by_cell": {"cell 1": {"search": "The potential tried 70 windows and relaxed 235 hops among 79 sites, in 85,209 force calls. The path repeats after 14.4 Å. DFT was run at 4 of its 16 tops, and at 7 of rival paths.", "highest_top": {"energy_above_the_free_gas_eV": {"r²SCAN+rVV10": 5.38, "rev-vdW-DF2": 5.52, "PBE0-D3(BJ)": 5.29, "r²SCAN": 5.66}, "r²SCAN+rVV10": {"it_is": "a converged saddle", "zero-point_energy_above_the_free_gas's_eV": 0.04, "gas's_wavenumbers_per_cm": [250, 390], "nearest_contacts_Å": "Ar···Al 2.23, Ar···O 2.40, Ar···O 2.45, Ar···Al 2.54, Ar···O 2.57, Ar···Al 2.59", "gas's_Bader_charge": -0.11, "from_its_centre_to_the_untouched_film's_nearest_atom_Å": 1.29, "film's_largest_move_Å": "O 1.80", "film's_strain_energy_eV": 2.69, "part_of_that_which_stays_once_the_film_is_relaxed_without_the_gas_eV": 0.66, "film's_bonds_changed": {"broken": {"Al–O": 2}, "made": {"Al–O": 3}}, "film's_atoms_within_4_Å_of_that_centre": "Al 1.09 1.12 -1.59; O 2.12 1.12 -0.17; O -2.20 -0.32 1.04; Al -2.14 -1.29 -0.43; O 0.25 -0.11 -2.56; Al -0.93 -0.85 2.27; O -0.80 -2.19 -1.15; Mg 1.29 1.72 1.56; O -0.03 -2.22 1.56; O -0.02 0.60 2.67; O 0.16 2.60 -1.80; Al -0.21 -1.80 -2.82; Mg -2.76 1.65 1.14; O 0.90 3.40 0.59; Al -0.91 -3.41 0.53; Al -0.60 3.65 -0.39; O -1.61 3.28 1.08; O -2.61 -2.79 0.36; O 3.14 -1.91 1.18; O -3.50 -0.99 -1.45; O 2.13 1.42 -2.97; O -2.59 1.09 -2.75; O 2.67 -2.01 -2.16; Al 3.83 1.11 -0.26"}}, "barrier_to_diffusion_eV": {"r²SCAN+rVV10": 3.59, "rev-vdW-DF2": 3.61, "PBE0-D3(BJ)": 3.51, "r²SCAN": 3.57}, "the_step_across_that_top_in_r²SCAN+rVV10": {"gas's_move_Å": 3.6, "film's_largest_move_Å": 1.1, "smallest_ring_found_that_the_gas_passes_through": "Al₄MgO₅", "top_above_the_minima_on_its_two_sides,_at_the_relaxations'_settings_eV": [2.3, 1.04]}}, "cell 2": {"search": "The potential tried 73 windows and relaxed 116 hops among 57 sites, in 56,666 force calls. The path repeats after 14.7 Å. DFT was run at 5 of its 8 tops, and at 11 of rival paths.", "highest_top": {"energy_above_the_free_gas_eV": {"r²SCAN+rVV10": 4.39, "rev-vdW-DF2": 4.23, "PBE0-D3(BJ)": 4.42, "r²SCAN": 4.72}, "r²SCAN+rVV10": {"it_is": "a converged saddle", "zero-point_energy_above_the_free_gas's_eV": 0.03, "gas's_wavenumbers_per_cm": [230, 320], "nearest_contacts_Å": "Ar···O 2.48, Ar···O 2.48, Ar···Mg 2.52, Ar···O 2.54, Ar···O 2.61, Ar···O 2.76", "gas's_Bader_charge": -0.08, "from_its_centre_to_the_untouched_film's_nearest_atom_Å": 1.57, "film's_largest_move_Å": "O 0.92", "film's_strain_energy_eV": 2.12, "film's_bonds_changed": {"broken": {"Mg–O": 1}, "made": {"Al–O": 1}}, "film's_atoms_within_4_Å_of_that_centre": "O 1.22 -1.55 -1.50; O 0.75 -0.41 2.33; Mg -1.08 0.35 2.25; O -0.34 1.36 -2.12; O -2.27 1.23 0.37; O -1.35 -1.20 -2.09; O 2.37 1.42 0.35; Mg -2.02 -1.94 -0.24; Al -1.85 1.70 -1.29; O -1.34 -1.86 1.67; Al 0.49 -2.11 1.87; Al 2.14 0.56 1.88; Al 0.22 -0.29 -2.89; Mg 1.46 2.07 -1.55; O -0.34 2.23 2.25; O 0.76 -3.34 0.65; O 1.94 0.42 -2.92; Al 2.75 -0.93 -2.08; Al 1.12 -3.23 -1.06; O 3.27 -0.84 1.93; O -3.13 0.96 -2.27"}}, "barrier_to_diffusion_eV": {"r²SCAN+rVV10": 3.86, "rev-vdW-DF2": 3.58, "PBE0-D3(BJ)": 3.85, "r²SCAN": 3.89}, "the_step_across_that_top_in_r²SCAN+rVV10": {"gas's_move_Å": 2.9, "film's_largest_move_Å": 1.4, "smallest_ring_found_that_the_gas_passes_through": "Al₄MgO₅", "top_above_the_minima_on_its_two_sides,_at_the_relaxations'_settings_eV": [0.18, 2.29]}}, "cell 3": {"search": "The potential tried 73 windows and relaxed 126 hops among 62 sites, in 59,444 force calls. The path repeats after 10.3 Å. DFT was run at 1 of its 10 tops, and at 1 of rival paths.", "highest_top": {"energy_above_the_free_gas_eV": {"r²SCAN+rVV10": 4.88, "rev-vdW-DF2": 5.06, "PBE0-D3(BJ)": 4.73, "r²SCAN": 5.15}, "r²SCAN+rVV10": {"it_is": "a converged saddle", "zero-point_energy_above_the_free_gas's_eV": 0.04, "gas's_wavenumbers_per_cm": [240, 370], "nearest_contacts_Å": "Ar···O 2.37, Ar···Al 2.38, Ar···O 2.44, Ar···Mg 2.57, Ar···O 2.64, Ar···O 2.71", "gas's_Bader_charge": -0.08, "from_its_centre_to_the_untouched_film's_nearest_atom_Å": 1.36, "film's_largest_move_Å": "Mg 1.71", "film's_strain_energy_eV": 2.64, "part_of_that_which_stays_once_the_film_is_relaxed_without_the_gas_eV": 1.12, "film's_bonds_changed": {"broken": {"Mg–O": 4}, "made": {"Mg–O": 3}}, "film's_atoms_within_4_Å_of_that_centre": "O 0.88 0.34 2.17; Al -0.66 -1.11 -2.00; O 0.05 0.55 -2.38; Mg 0.20 2.24 -1.24; O -1.93 -1.60 -0.84; O 0.00 -2.41 1.23; Al 0.11 1.87 1.99; Al 0.18 -1.20 2.49; O 0.63 2.66 0.56; O 0.63 -2.36 -1.59; O -1.68 1.55 2.02; Mg 1.66 -2.72 0.29; Al -1.44 -2.89 0.36; O -1.53 -1.09 2.96; O 2.62 -0.53 -2.30; Al -2.73 0.08 2.39; O -2.68 1.37 -2.20; O 3.34 -1.63 0.39; O 1.93 2.42 -2.23; O 3.68 0.99 -0.09; Al -1.35 1.13 -3.40; Al -3.63 -1.18 -0.41; Al 3.77 -0.49 -0.87; O -3.74 -0.38 1.09; Al 1.98 0.92 -3.29; O -1.55 -0.88 -3.53"}}, "barrier_to_diffusion_eV": {"r²SCAN+rVV10": 2.91, "rev-vdW-DF2": 2.97, "PBE0-D3(BJ)": 2.75, "r²SCAN": 2.88}, "the_step_across_that_top_in_r²SCAN+rVV10": {"gas's_move_Å": 3.2, "film's_largest_move_Å": 1.8, "smallest_ring_found_that_the_gas_passes_through": "Al₄MgO₅", "top_above_the_minima_on_its_two_sides,_at_the_relaxations'_settings_eV": [2.93, 1.09]}}, "cell 4": {"search": "The potential tried 72 windows and relaxed 106 hops among 50 sites, in 41,691 force calls. The path repeats after 10.2 Å. DFT was run at 3 of its 12 tops, and at 2 of rival paths.", "highest_top": {"energy_above_the_free_gas_eV": {"r²SCAN+rVV10": 4.15, "rev-vdW-DF2": 4.44, "PBE0-D3(BJ)": 4.03, "r²SCAN": 4.41}, "r²SCAN+rVV10": {"it_is": "a converged saddle", "zero-point_energy_above_the_free_gas's_eV": 0.02, "gas's_wavenumbers_per_cm": [180, 230], "nearest_contacts_Å": "Ar···Mg 2.57, Ar···O 2.61, Ar···O 2.66, Ar···O 2.68, Ar···O 2.80, Ar···Al 2.87", "gas's_Bader_charge": -0.06, "from_its_centre_to_the_untouched_film's_nearest_atom_Å": 1.5, "film's_largest_move_Å": "Mg 1.13", "film's_strain_energy_eV": 3.24, "film's_bonds_changed": {"broken": {"Al–O": 2, "Mg–O": 1}, "made": {"Mg–O": 4}}, "film's_atoms_within_4_Å_of_that_centre": "Mg 0.24 1.99 1.61; O 0.17 1.80 -1.89; O 1.88 -1.66 0.88; O -2.41 -1.10 -0.44; O 0.27 0.40 2.75; Al 1.50 0.80 -2.31; Al 1.24 -2.81 -0.23; O -0.66 -2.47 1.78; O -1.59 2.45 1.10; Mg 1.11 -1.35 2.61; Al -2.25 -1.99 1.13; O -0.21 -2.92 -1.32; Al -3.19 0.41 -0.43; O 2.93 0.31 -1.38; Al -1.37 1.49 -2.58; O -2.54 1.74 -1.28; Mg -1.73 -1.78 -2.26; O 1.49 3.01 0.53; Mg 3.47 -1.04 -0.02; O 0.93 -0.33 -3.49; O -1.77 -0.06 -3.23; Mg -1.60 0.24 3.59; O -2.92 -0.99 2.45; O 2.54 -2.66 -1.48; Al -2.20 3.30 -0.34"}}, "barrier_to_diffusion_eV": {"r²SCAN+rVV10": 2.76, "rev-vdW-DF2": 2.91, "PBE0-D3(BJ)": 2.64, "r²SCAN": 2.74}, "the_step_across_that_top_in_r²SCAN+rVV10": {"gas's_move_Å": 1.3, "film's_largest_move_Å": 1.6, "smallest_ring_found_that_the_gas_passes_through": "Al₃Mg₃O₆", "top_above_the_minima_on_its_two_sides,_at_the_relaxations'_settings_eV": [0.53, 0.79]}}, "cell 5": {"search": "The potential tried 73 windows and relaxed 180 hops among 67 sites, in 71,937 force calls. The path repeats after 10.3 Å. DFT was run at 7 of its 11 tops, and at 9 of rival paths.", "highest_top": {"energy_above_the_free_gas_eV": {"r²SCAN+rVV10": 4.1, "rev-vdW-DF2": 4.11, "PBE0-D3(BJ)": 4.11, "r²SCAN": 4.39}, "r²SCAN+rVV10": {"it_is": "a converged saddle", "zero-point_energy_above_the_free_gas's_eV": 0.04, "gas's_wavenumbers_per_cm": [300, 380], "nearest_contacts_Å": "Ar···Al 2.24, Ar···O 2.32, Ar···O 2.43, Ar···O 2.54, Ar···O 2.67, Ar···O 2.69", "gas's_Bader_charge": -0.07, "from_its_centre_to_the_untouched_film's_nearest_atom_Å": 1.12, "film's_largest_move_Å": "Mg 2.99", "film's_strain_energy_eV": 1.82, "part_of_that_which_stays_once_the_film_is_relaxed_without_the_gas_eV": 0.79, "film's_bonds_changed": {"broken": {"Al–O": 3, "Mg–O": 10}, "made": {"Al–O": 4, "Mg–O": 8}}, "film's_atoms_within_4_Å_of_that_centre": "Al -0.22 0.36 2.20; O -0.20 -0.43 -2.28; O 0.23 1.99 1.38; O -0.05 -1.48 2.07; O -0.72 -2.55 -0.33; O 0.44 2.30 -1.32; O 1.61 -2.14 -0.58; Mg -1.04 1.41 -2.18; Al 0.81 -2.58 0.94; O -2.12 1.95 -0.45; Al 0.15 -2.25 -1.96; Al -0.51 3.03 0.05; Mg -2.15 -2.32 0.94; O -1.93 0.77 2.65; O -3.13 -1.24 -0.32; Mg 1.58 0.00 -3.00; O 3.13 1.21 0.52; Mg 2.13 2.59 1.48; O 0.71 0.95 3.53; Mg -2.88 2.04 1.47; Al -2.96 -1.27 -2.07; Al 3.24 -2.09 -1.04"}}, "barrier_to_diffusion_eV": {"r²SCAN+rVV10": 3.4, "rev-vdW-DF2": 3.29, "PBE0-D3(BJ)": 3.36, "r²SCAN": 3.4}, "the_step_across_that_top_in_r²SCAN+rVV10": {"gas's_move_Å": 3.1, "film's_largest_move_Å": 0.5, "smallest_ring_found_that_the_gas_passes_through": "Al₄MgO₅", "top_above_the_minima_on_its_two_sides,_at_the_relaxations'_settings_eV": [0.64, 1.16]}}}, "notes_on_the_results": {"doubts": ["The search in cell 1 stopped at its limit, so a lower path is more likely to have been missed there.", "The search in cell 2 stopped at its limit, so a lower path is more likely to have been missed there.", "The search in cell 3 stopped at its limit, so a lower path is more likely to have been missed there.", "The search in cell 5 stopped at its limit, so a lower path is more likely to have been missed there."]}, "run_times": ["r²SCAN+rVV10 relaxation and vibrations of the free gas, in VASP (1 atoms): 98 s on 16 vCPUs (Intel Xeon).", "single points in r²SCAN+rVV10, then rev-vdW-DF2, then r²SCAN, then PBE0-D3(BJ), in VASP, 16 runs (1 to 106 atoms): 177 to 1,416 s each on 16 vCPUs (AMD EPYC, Intel Xeon).", "r²SCAN+rVV10 relaxation of the film alone, in VASP, 12 runs (105 atoms): 123 to 596 s each on 16 vCPUs (AMD EPYC, Intel Xeon).", "the search for sites and paths with the learned potential PET-MAD-S 1.6, 5 runs (106 atoms): 5,918 to 11,630 s each on 16 vCPUs (AMD EPYC, Intel Xeon).", "r²SCAN+rVV10 relaxation of the gas at a site, in VASP, 10 runs (106 atoms): 140 to 230 s each on 16 vCPUs (AMD EPYC, Intel Xeon).", "r²SCAN+rVV10 search for the saddle at a top, in VASP, 50 runs (106 atoms): 272 to 2,545 s each on 16 vCPUs (AMD EPYC, Intel Xeon).", "r²SCAN+rVV10 relaxations from both sides of the highest top, in VASP, 5 runs (106 atoms): 852 to 1,302 s each on 16 vCPUs (AMD EPYC).", "single points in r²SCAN+rVV10, in VASP, 10 runs (105 atoms): 159 to 617 s each on 16 vCPUs (AMD EPYC, Intel Xeon).", "r²SCAN+rVV10 vibrations of the gas in the held film, in VASP, 10 runs (106 atoms): 273 to 959 s each on 16 vCPUs (AMD EPYC, Intel Xeon)."]}